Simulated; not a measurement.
{"material": "amorphous SiO₂/largely crystalline HfO₂ with an oxide layer of 75% Ti and 25% V", "family": "dipole layers between amorphous silica and largely crystalline hafnia", "design": {"dopant": "V", "codopant": "Ti", "share": 75}, "added_cations_1e14_per_cm2": {"Ti": 5.44, "V": 1.81}, "method": "Learned potentials made this structure. NEP89 quenched the two films, and PET-MAD relaxed them, and then, with every mass set to 25 u, melted the middle of the stack at 5000 K, held it at 3200 K for 4.5 ps, cooled it to 1400 K in 9 ps and then to 100 K, and relaxed it. r²SCAN at 500 eV (PAW, Γ point, dipole correction) then relaxed it for up to 12 steps, towards 0.12 eV/Å. Atoms tagged 0 stayed where the potentials put them, and those tagged 2 moved as one body. The undoped stacks' and crystalline oxides' values were calculated beforehand in the DFT code, with the same PAW files. A threshold shift is the vacuum step of a blank, which is the same stack with a layer of HfO₂, less this stack's.", "check_against_measurements": "This method missed its check: for six elements, differences between mean shifts were 0.32 V off, where 0.25 was allowed and predicting no change gives 0.44. That supports a large change's direction, and not its size. The other quantities are unchecked. Measured with Ti alone, in other stacks: about +0.25 V for 1 nm of its oxide (Maeng et al., Applied Physics Letters 96, 082905, 2010). No measured shift was compared for V.", "limits": "There is no silicon channel, gate metal or fixed charge, and the layer was put at the interface by hand. The potentials have no explicit long-range electrostatics. PET-MAD's energies favour large dipoles more than r²SCAN's do, so it probably exaggerates differences between layers. The slab's free faces can set its gap. The melt's height is fixed by an assumed volume for each oxide, which the added thickness mostly repeats.", "note": "This is one small glass. Its step scatters from glass to glass by 0.6 to 1.2 V, depending on the layer, so only the mean of many is a prediction. A state's shares are as the DFT code divides it among the atoms, and another division would give other shares.", "zero_of_the_shifts": "The blank only adds HfO₂ to HfO₂, which should shift nothing, yet its vacuum step lies 0.26 ± 0.05 V from that of the stack with no layer, for an unknown cause. So the zero of these shifts is unsure by about that much, and those from the blank were mostly more negative than the measured ones. This layer's mean shift is negative from the blank and positive from the stack with no layer, so the calculation doesn't show which way it moves a threshold.", "threshold_shift_of_all_cells_V": {"mean": -0.18, "standard_error": 0.066, "cells": 126, "mean_from_the_stack_with_no_layer": 0.095}, "r2SCAN": {"vacuum_step_hafnia_less_silica_eV": -0.47, "slab_gap_eV": 2.017, "highest_filled_state_shares": {"O": 0.94, "Si": 0.0, "Hf": 0.06, "Ti": 0.0, "V": 0.0}, "lowest_empty_state_shares": {"O": 0.26, "Si": 0.01, "Hf": 0.0, "Ti": 0.15, "V": 0.58}, "threshold_shift_V": -1.031, "largest_force_left_eV_per_angstrom": 0.086, "dopants": {"Ti": {"effective_coordination_number": 4.27, "oxygen_bond_angstrom": 1.87, "share_of_its_oxygens_on_Si": 0.36, "share_of_its_oxygens_on_Hf": 0.45}, "V": {"effective_coordination_number": 3.77, "oxygen_bond_angstrom": 1.704, "share_of_its_oxygens_on_Si": 0.25, "share_of_its_oxygens_on_Hf": 0.25}}, "Si_O_Si_bridges": 38, "oxygens_on_one_Si": 20, "O_O_bonds": 0}, "structure_from_the_learned_potentials": {"cell_angstrom": [10.5, 10.5, 29.0], "elements": "O Si O O O O Si O O O Si O O O Si O O Si O Si O Si O O O Si O Si Si O Si Si O O O O Si O O O O O Si O O O O O Si Si Si Si O O O O O O O O Si O O Si Si Si O O Si O Si O O Hf O Hf Hf Hf Hf O Hf O Hf Hf O O Hf O Hf O Hf O Hf O O Hf O O O Hf O Hf O O O O O O O O O O Hf O O O O O O O O O O O Hf Hf Hf O Hf O O Hf O O O O Hf O Hf O Hf O O O O Ti Ti O O O O O Ti O O Ti Ti O O O Ti O O O O O V V O", "tags": "0101000010011010010001010111010000100011110111101101010110111110100100111122112212211212121122221111122122211221212221111222122111121211122221211111111111111111111111111", "positions_angstrom": [[2.121, 7.28, 5.145], [6.578, 9.089, 9.753], [10.264, 1.556, 7.88], [4.468, 4.434, 13.722], [2.691, 8.242, 7.634], [8.355, 8.876, 6.699], [4.831, 10.38, 6.028], [0.05, 10.174, 5.919], [5.929, 6.752, 18.065], [6.27, 8.581, 8.267], [0.687, 0.964, 6.656], [1.133, 10.445, 12.296], [1.635, 2.693, 9.672], [10.127, 7.461, 5.516], [0.72, 5.985, 19.08], [0.096, 8.623, 7.932], [5.405, 4.219, 6.294], [4.747, 5.384, 10.017], [1.073, 3.748, 7.484], [0.381, 2.865, 8.639], [3.674, 9.359, 5.45], [9.346, 3.224, 11.142], [3.021, 3.514, 5.622], [9.334, 1.454, 18.13], [0.8, 4.905, 5.161], [2.376, 1.4, 17.469], [8.156, 2.139, 11.16], [7.289, 0.804, 11.201], [0.868, 6.426, 5.728], [10.463, 2.644, 12.176], [1.425, 3.586, 5.909], [3.498, 0.993, 8.251], [4.831, 1.484, 5.554], [4.603, 10.494, 7.621], [7.574, 8.06, 10.626], [6.742, 6.724, 6.537], [9.913, 8.779, 6.469], [4.023, 2.496, 7.853], [3.556, 0.73, 9.875], [1.757, 5.009, 11.136], [9.82, 8.505, 12.268], [7.51, 1.858, 13.834], [6.857, 8.356, 6.781], [3.754, 6.568, 10.54], [1.863, 7.516, 12.31], [9.727, 3.456, 9.578], [6.054, 5.383, 10.967], [1.055, 6.288, 7.347], [2.181, 6.594, 11.002], [9.999, 2.487, 17.06], [1.317, 7.613, 8.237], [8.496, 1.248, 14.965], [0.813, 2.128, 5.506], [7.469, 8.123, 15.604], [2.126, 0.716, 7.399], [5.744, 1.276, 11.41], [3.951, 3.989, 10.169], [6.137, 9.443, 5.785], [7.7, 10.106, 12.265], [1.351, 7.278, 9.795], [4.5, 0.222, 11.132], [0.991, 1.896, 16.829], [3.853, 0.041, 12.609], [5.452, 5.758, 6.908], [8.235, 8.585, 12.068], [3.242, 7.932, 6.116], [4.287, 6.706, 6.301], [7.364, 0.022, 9.76], [4.372, 2.923, 6.31], [5.309, 5.519, 8.514], [2.491, 3.593, 10.727], [7.799, 0.374, 16.192], [7.712, 1.902, 19.929], [4.075, 5.648, 18.444], [2.456, 3.424, 21.834], [4.206, 4.838, 22.32], [4.891, 2.636, 16.728], [9.549, 2.957, 19.796], [4.206, 10.085, 22.334], [5.96, 5.95, 22.04], [2.009, 7.91, 16.051], [9.455, 3.42, 21.838], [0.706, 4.836, 22.32], [2.36, 9.017, 19.62], [1.977, 5.835, 18.047], [2.456, 0.698, 22.038], [9.532, 8.367, 19.733], [4.205, 8.711, 23.805], [7.609, 0.4, 18.432], [7.702, 3.463, 23.793], [5.765, 8.323, 19.713], [5.744, 4.197, 18.202], [9.457, 2.169, 23.422], [2.455, 8.672, 21.85], [4.202, 3.466, 23.791], [0.707, 10.084, 22.334], [9.278, 2.517, 15.619], [3.936, 7.321, 19.556], [0.135, 8.121, 15.014], [7.713, 5.734, 18.456], [2.585, 6.275, 14.782], [7.708, 4.836, 22.323], [0.706, 6.27, 23.851], [9.79, 3.845, 17.917], [4.206, 1.027, 23.85], [5.953, 3.426, 21.836], [5.954, 8.673, 21.85], [0.544, 4.734, 20.12], [7.756, 4.489, 20.052], [0.707, 1.026, 23.852], [0.709, 3.464, 23.791], [5.514, 6.608, 15.096], [2.456, 7.417, 23.429], [4.45, 1.846, 20.356], [7.712, 6.27, 23.854], [9.456, 0.693, 22.042], [5.958, 0.698, 22.04], [1.61, 8.775, 17.707], [9.537, 0.072, 14.51], [7.679, 7.273, 19.788], [7.695, 9.768, 20.129], [9.457, 5.948, 22.036], [9.454, 8.669, 21.849], [4.206, 6.271, 23.849], [5.985, 2.949, 19.794], [7.705, 10.083, 22.336], [5.956, 2.174, 23.421], [0.555, 9.761, 20.254], [2.684, 2.518, 20.009], [4.018, 4.491, 20.105], [2.684, 2.586, 11.981], [2.457, 2.174, 23.419], [3.907, 7.691, 16.76], [2.455, 5.95, 22.035], [4.264, 9.672, 20.235], [5.052, 9.568, 15.152], [9.103, 9.17, 15.941], [7.706, 1.025, 23.855], [9.458, 7.416, 23.429], [0.706, 8.711, 23.805], [5.958, 7.419, 23.431], [7.108, 4.877, 13.547], [7.701, 8.71, 23.807], [9.723, 6.481, 18.504], [0.934, 7.356, 19.958], [7.462, 5.707, 11.996], [5.559, 8.33, 16.453], [2.355, 9.324, 14.624], [4.001, 4.646, 16.407], [3.457, 0.935, 16.368], [2.427, 0.577, 18.839], [6.414, 3.508, 15.687], [7.32, 6.328, 14.921], [7.997, 5.66, 16.346], [0.725, 2.1, 20.144], [0.89, 8.805, 13.191], [3.805, 0.155, 14.506], [3.127, 2.823, 17.986], [7.708, 7.323, 13.022], [4.82, 1.894, 14.635], [6.123, 3.071, 14.058], [6.084, 9.345, 17.928], [9.081, 9.256, 17.922], [1.785, 1.604, 14.222], [5.98, 1.621, 18.02], [5.205, 9.326, 10.604], [1.361, 1.626, 12.684], [4.07, 5.504, 14.932], [8.884, 4.72, 11.561]]}, "structure_after_r2SCAN": {"cell_angstrom": [10.5, 10.5, 29.0], "elements": "O Si O O O O Si O O O Si O O O Si O O Si O Si O Si O O O Si O Si Si O Si Si O O O O Si O O O O O Si O O O O O Si Si Si Si O O O O O O O O Si O O Si Si Si O O Si O Si O O Hf O Hf Hf Hf Hf O Hf O Hf Hf O O Hf O Hf O Hf O Hf O O Hf O O O Hf O Hf O O O O O O O O O O Hf O O O O O O O O O O O Hf Hf Hf O Hf O O Hf O O O O Hf O Hf O Hf O O O O Ti Ti O O O O O Ti O O Ti Ti O O O Ti O O O O O V V O", "tags": "0101000010011010010001010111010000100011110111101101010110111110100100111122112212211212121122221111122122211221212221111222122111121211122221211111111111111111111111111", "positions_angstrom": [[2.121, 7.28, 5.145], [6.524, 9.134, 9.74], [10.264, 1.556, 7.88], [4.253, 4.604, 13.525], [2.691, 8.242, 7.634], [8.355, 8.876, 6.699], [4.831, 10.38, 6.028], [0.05, 10.174, 5.919], [5.557, 7.028, 17.854], [6.27, 8.581, 8.267], [0.687, 0.964, 6.656], [1.022, 10.487, 12.156], [1.612, 2.711, 9.685], [10.127, 7.461, 5.516], [0.301, 6.246, 18.806], [0.096, 8.623, 7.932], [5.405, 4.219, 6.294], [4.719, 5.394, 10.005], [1.073, 3.748, 7.484], [0.381, 2.865, 8.639], [3.674, 9.359, 5.45], [9.266, 3.269, 11.08], [3.021, 3.514, 5.622], [8.927, 1.759, 17.922], [0.8, 4.905, 5.161], [2.014, 1.502, 17.284], [8.071, 2.195, 11.064], [7.194, 0.87, 11.157], [0.868, 6.426, 5.728], [10.382, 2.675, 12.102], [1.425, 3.586, 5.909], [3.498, 0.993, 8.251], [4.831, 1.484, 5.554], [4.603, 10.494, 7.621], [7.524, 8.108, 10.592], [6.742, 6.724, 6.537], [9.913, 8.779, 6.469], [4.023, 2.496, 7.853], [3.479, 0.726, 9.852], [1.728, 5.04, 11.141], [9.761, 8.561, 12.165], [7.202, 2.004, 13.656], [6.857, 8.356, 6.781], [3.727, 6.586, 10.499], [1.85, 7.592, 12.236], [9.708, 3.496, 9.532], [6.028, 5.399, 10.941], [1.055, 6.288, 7.347], [2.163, 6.616, 10.982], [9.733, 2.664, 16.831], [1.317, 7.613, 8.237], [8.207, 1.429, 14.789], [0.813, 2.128, 5.506], [7.22, 8.27, 15.549], [2.126, 0.716, 7.399], [5.641, 1.31, 11.351], [3.919, 4.002, 10.163], [6.137, 9.443, 5.785], [7.611, 10.164, 12.21], [1.316, 7.273, 9.78], [4.423, 0.232, 11.106], [0.615, 1.847, 16.585], [3.694, 0.07, 12.531], [5.452, 5.758, 6.908], [8.181, 8.655, 12.019], [3.242, 7.932, 6.116], [4.287, 6.706, 6.301], [7.277, 0.079, 9.716], [4.372, 2.923, 6.31], [5.309, 5.519, 8.514], [2.459, 3.628, 10.735], [7.491, 0.57, 16.006], [7.342, 2.14, 19.736], [3.72, 5.942, 18.174], [2.034, 3.711, 21.614], [3.785, 5.125, 22.1], [4.479, 2.797, 16.53], [9.199, 3.218, 19.558], [3.784, 10.372, 22.113], [5.539, 6.237, 21.82], [1.625, 7.859, 16.066], [9.033, 3.708, 21.618], [0.284, 5.123, 22.1], [1.972, 9.288, 19.439], [1.497, 6.225, 17.643], [2.034, 0.985, 21.817], [9.139, 8.612, 19.554], [3.783, 8.999, 23.585], [7.24, 0.652, 18.219], [7.28, 3.75, 23.573], [5.376, 8.623, 19.529], [5.373, 4.495, 18.057], [9.035, 2.457, 23.202], [2.034, 8.959, 21.63], [3.781, 3.753, 23.571], [0.286, 10.371, 22.113], [8.986, 2.722, 15.402], [3.546, 7.602, 19.298], [-0.124, 8.251, 14.916], [7.282, 5.999, 18.31], [2.316, 6.386, 14.534], [7.286, 5.123, 22.103], [0.284, 6.557, 23.631], [9.732, 4.034, 17.672], [3.785, 1.314, 23.63], [5.532, 3.713, 21.616], [5.532, 8.96, 21.63], [0.2, 5.007, 19.865], [7.39, 4.721, 19.841], [0.285, 1.313, 23.632], [0.287, 3.752, 23.571], [5.267, 6.761, 14.917], [2.035, 7.704, 23.209], [4.024, 2.171, 20.127], [7.29, 6.557, 23.634], [9.034, 0.98, 21.822], [5.537, 0.986, 21.82], [1.296, 9.06, 17.492], [9.266, 0.26, 14.362], [7.264, 7.525, 19.631], [7.252, 10.022, 19.913], [9.036, 6.235, 21.816], [9.033, 8.957, 21.629], [3.784, 6.558, 23.629], [5.631, 3.181, 19.594], [7.283, 10.371, 22.115], [5.535, 2.461, 23.201], [0.134, 10.001, 20.034], [2.269, 2.85, 19.768], [3.464, 4.805, 19.816], [2.629, 2.616, 11.982], [2.035, 2.462, 23.199], [3.58, 7.75, 16.537], [2.033, 6.237, 21.815], [3.878, 9.948, 20.022], [4.808, 9.684, 15.01], [8.854, 9.375, 15.794], [7.285, 1.312, 23.635], [9.036, 7.703, 23.209], [0.285, 8.998, 23.585], [5.536, 7.706, 23.211], [6.962, 5.003, 13.499], [7.28, 8.997, 23.587], [9.289, 6.719, 18.292], [0.55, 7.603, 19.691], [7.416, 5.775, 11.971], [5.276, 8.46, 16.305], [2.124, 9.346, 14.516], [3.665, 4.818, 16.212], [3.16, 0.996, 16.262], [2.037, 0.815, 18.717], [6.073, 3.638, 15.556], [7.083, 6.481, 14.83], [7.665, 5.75, 16.26], [0.326, 2.349, 19.991], [0.842, 8.851, 13.114], [3.503, 0.22, 14.418], [2.682, 2.996, 17.691], [7.644, 7.416, 12.992], [4.478, 2.035, 14.504], [5.795, 3.201, 13.931], [5.714, 9.584, 17.715], [8.743, 9.527, 17.764], [1.619, 1.578, 14.137], [5.606, 1.871, 17.84], [5.145, 9.343, 10.584], [1.262, 1.64, 12.58], [3.806, 5.678, 14.733], [8.821, 4.759, 11.53]]}, "run_times": ["melt and quench of 2 cells with the learned potential PET-MAD, 64 runs (169 atoms): 1,965 to 6,290 s each on 4 vCPUs (AMD EPYC, Intel Xeon).", "r²SCAN relaxation, 128 runs (169 atoms): 113 to 1,026 s each on 16 vCPUs (AMD EPYC, Intel Xeon).", "HSE06 single point, 4 runs (169 atoms): 698 to 1,092 s each on 16 vCPUs (AMD EPYC, Intel Xeon)."]}